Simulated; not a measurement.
{"formula": "Zn2Ga8Sn", "space_group": "Cmmm", "property": "Bader charges", "method": {"name": "r²SCAN, with Bader's analysis of the density", "program": "our DFT code", "known_error": "In our tests on over 100 crystals, our DFT code's and VASP's mean charges of an element differed by 0.01 e in the median, and by about 0.3 e at most, in perchlorates, where our DFT code's match a calculation with all the electrons."}, "notes": ["Sites are numbered by element in the order of the structure's list, and are given only where an element's atoms differ by 0.05 e or more.", "A Bader charge is not an oxidation state: in a salt it's usually smaller, and in an alloy it also counts how the atoms share the space.", "Our own script averages the atoms' charges, and gives any maximum of the density on a bond between two like atoms of a non-metal or metalloid to those atoms.", "Electrons between the atoms, as in an electride, count as an atom's unless the density has a maximum there.", "The values leave out spin–orbit coupling.", "The remaining notes are on the crystal's structure and ground state.", "r²SCAN puts grey tin, the reference for Sn, about 0.1 eV per atom too far below white tin, the metal (against the real difference in Mehl et al., arXiv:2010.07168). So a metal's formation energy can be about 0.1 eV too high for each Sn atom, as our fit to measured intermetallics also finds, with a wide scatter. That changes its energy above the hull only where elemental Sn is a competing phase."], "values": {"mean_charges_e": {"Zn": -0.03, "Ga": -0.02, "Sn": 0.2}, "charges_of_unlike_sites_e": {"Ga1": -0.1, "Ga2": -0.09, "Ga3": 0.06}, "mean_basin_volumes_Å3": {"Zn": 17.1, "Ga": 20.1, "Sn": 26.9}}, "structure": {"cell": {"a": 8.215, "b": 13.801, "c": 3.91}, "sites": [["Zn", "4i", 0, 0.1524, 0], ["Ga", "4g", 0.1947, 0, 0], ["Ga", "4j", 0, 0.2773, 0.5], ["Ga", "8q", 0.2235, 0.1361, 0.5], ["Sn", "2c", 0.5, 0, 0.5]], "relaxed_in": "r²SCAN", "starting_structure": "a calculated one from the Alexandria database"}, "ground_state": {"method": "r²SCAN", "program": "our DFT code", "energy_above_hull_meV_per_atom": 124, "magnetic_order": "none"}, "notes_on_the_results": {"notes": ["The remaining notes are on the crystal's structure and ground state.", "The crystal's relaxation began in space group C2/m with 11 atoms in the primitive cell, and ended within 0.03 Å of the higher symmetry of space group Cmmm."]}, "run_times": {"this_property": ["Our DFT code, r²SCAN single point with Bader charges (11 atoms, 384 k-points): 20 s on 16 vCPUs (Intel Xeon)."]}}